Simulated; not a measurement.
{"material": "amorphous SiO₂/largely crystalline HfO₂ with an oxide layer of 50% La and 50% Y", "family": "dipole layers between amorphous silica and largely crystalline hafnia", "design": {"dopant": "Y", "codopant": "La", "share": 50}, "added_cations_1e14_per_cm2": {"La": 3.63, "Y": 3.63}, "method": "Learned potentials made this structure. NEP89 quenched the two films, and PET-MAD relaxed them, and then, with every mass set to 25 u, melted the middle of the stack at 5000 K, held it at 3200 K for 4.5 ps, cooled it to 1400 K in 9 ps and then to 100 K, and relaxed it. r²SCAN at 500 eV (PAW, Γ point, dipole correction) then relaxed it for up to 12 steps, towards 0.12 eV/Å. Atoms tagged 0 stayed where the potentials put them, and those tagged 2 moved as one body. The undoped stacks' and crystalline oxides' values were calculated beforehand in the DFT code, with the same PAW files. A threshold shift is the vacuum step of a blank, which is the same stack with a layer of HfO₂, less this stack's.", "check_against_measurements": "This method missed its check: for six elements, differences between mean shifts were 0.32 V off, where 0.25 was allowed and predicting no change gives 0.44. That supports a large change's direction, and not its size. The other quantities are unchecked. Measured with Y alone, in other stacks: −0.14 V for 0.1 nm of its oxide, and −0.22 V for 0.7 nm (Zheng et al., IEEE Transactions on Electron Devices, 2022).", "limits": "There is no silicon channel, gate metal or fixed charge, and the layer was put at the interface by hand. The potentials have no explicit long-range electrostatics. PET-MAD's energies favour large dipoles more than r²SCAN's do, so it probably exaggerates differences between layers. The slab's free faces can set its gap. The melt's height is fixed by an assumed volume for each oxide, which the added thickness mostly repeats.", "note": "This is one small glass. Its step scatters from glass to glass by 0.6 to 1.2 V, depending on the layer, so only the mean of many is a prediction. A state's shares are as the DFT code divides it among the atoms, and another division would give other shares.", "zero_of_the_shifts": "The blank only adds HfO₂ to HfO₂, which should shift nothing, yet its vacuum step lies 0.26 ± 0.05 V from that of the stack with no layer, for an unknown cause. So the zero of these shifts is unsure by about that much, and those from the blank were mostly more negative than the measured ones.", "threshold_shift_of_all_cells_V": {"mean": -0.47, "standard_error": 0.073, "cells": 127, "mean_from_the_stack_with_no_layer": -0.209}, "r2SCAN": {"vacuum_step_hafnia_less_silica_eV": -2.096, "slab_gap_eV": 3.403, "highest_filled_state_shares": {"O": 0.94, "Si": 0.03, "Hf": 0.0, "La": 0.02, "Y": 0.0}, "lowest_empty_state_shares": {"O": 0.4, "Si": 0.0, "Hf": 0.6, "La": 0.0, "Y": 0.0}, "threshold_shift_V": 0.201, "largest_force_left_eV_per_angstrom": 0.068, "dopants": {"La": {"effective_coordination_number": 5.53, "oxygen_bond_angstrom": 2.471, "share_of_its_oxygens_on_Si": 0.62, "share_of_its_oxygens_on_Hf": 0.38}, "Y": {"effective_coordination_number": 5.48, "oxygen_bond_angstrom": 2.259, "share_of_its_oxygens_on_Si": 0.5, "share_of_its_oxygens_on_Hf": 0.55}}, "Si_O_Si_bridges": 40, "oxygens_on_one_Si": 16, "O_O_bonds": 0}, "structure_from_the_learned_potentials": {"cell_angstrom": [10.5, 10.5, 30.0], "elements": "O O O O Si Si O Si Si Si Si O O Si O O O O Si O O O Si O O O Si Si O Si Si Si Si O O O O Si O O O Si O Si O O O O Si O O O O O O Si Si O Si O O O O O Si O O O O Si O O Hf O O O O O O O O O O O O O O Hf O Hf O Hf O O Hf O O O O O Hf Hf O Hf O O O O O Hf O Hf Hf Hf O Hf O Hf O Hf O O O O O O Hf Hf Hf O Hf O O O Hf Hf Hf O O O O Hf Hf O O La O O O O La O O O O O Y Y Y Y O La La O", "tags": "11100110101111110100100100100100010101110111101110000011010011101010010111211112112221122211221212112121222222211222121212121112221211212112111211111111111111111111", "positions_angstrom": [[3.448, 5.155, 13.552], [1.24, 6.646, 13.335], [3.85, 3.987, 15.79], [1.158, 9.436, 7.575], [10.282, 9.322, 8.381], [7.793, 7.759, 12.729], [7.886, 0.903, 11.024], [3.871, 9.848, 6.889], [1.866, 5.24, 13.067], [7.702, 5.45, 6.841], [4.182, 0.094, 9.772], [5.824, 5.435, 14.696], [0.707, 6.656, 10.352], [0.295, 4.71, 15.497], [6.483, 8.085, 13.77], [7.614, 2.756, 12.982], [6.388, 6.367, 6.641], [1.839, 8.592, 11.895], [8.786, 3.986, 9.234], [4.925, 8.612, 6.719], [10.3, 4.366, 9.637], [4.45, 1.598, 9.211], [5.206, 7.167, 7.402], [6.287, 10.487, 12.83], [5.641, 7.363, 8.967], [8.546, 9.056, 5.801], [5.531, 9.405, 13.82], [4.771, 2.083, 7.697], [7.656, 3.997, 6.106], [1.13, 5.116, 10.137], [1.164, 9.407, 5.963], [3.706, 4.853, 8.297], [9.131, 0.048, 6.204], [4.637, 5.124, 9.618], [3.899, 6.18, 7.362], [8.096, 3.473, 10.609], [9.299, 10.493, 7.834], [8.513, 2.275, 11.728], [5.227, 2.498, 14.06], [7.803, 6.176, 12.554], [9.624, 7.906, 7.921], [1.584, 7.998, 10.421], [4.008, 9.234, 13.284], [4.293, 2.441, 15.316], [5.647, 10.052, 10.253], [0.422, 7.996, 5.555], [3.242, 0.133, 11.109], [7.62, 8.742, 11.43], [4.62, 6.758, 10.118], [3.931, 3.467, 7.466], [6.352, 2.299, 7.565], [4.395, 0.877, 6.654], [0.125, 0.099, 5.498], [2.744, 9.601, 5.704], [9.622, 8.496, 16.224], [2.731, 9.814, 12.444], [9.46, 7.758, 6.285], [9.038, 8.183, 13.656], [7.792, 2.586, 6.912], [8.871, 6.288, 6.065], [5.182, 6.702, 11.579], [0.94, 4.214, 13.998], [1.77, 4.612, 11.559], [8.246, 1.367, 5.922], [6.88, 10.182, 11.317], [8.867, 2.793, 8.123], [1.693, 10.455, 13.504], [2.251, 5.004, 8.996], [7.91, 5.144, 8.446], [4.251, 5.397, 15.003], [3.472, 9.816, 8.477], [0.488, 9.12, 9.842], [1.454, 4.306, 20.019], [3.089, 9.594, 20.846], [1.379, 9.492, 24.5], [6.87, 7.326, 17.72], [8.25, 6.345, 20.79], [5.568, 10.02, 15.3], [5.585, 6.417, 20.25], [6.622, 5.994, 24.502], [9.623, 1.431, 15.317], [9.111, 8.105, 18.936], [1.694, 7.742, 22.683], [9.437, 9.497, 24.45], [9.433, 6.001, 24.457], [8.545, 2.418, 20.857], [1.716, 0.068, 18.034], [5.474, 0.744, 24.071], [4.224, 4.251, 22.49], [8.066, 5.998, 22.98], [5.589, 9.001, 20.134], [3.977, 7.711, 20.262], [4.224, 0.744, 22.485], [6.949, 4.246, 22.687], [7.118, 7.71, 19.588], [6.948, 0.746, 22.686], [1.093, 7.713, 18.894], [4.18, 6.004, 24.448], [5.507, 2.475, 20.737], [0.281, 5.762, 20.741], [5.478, 4.246, 24.074], [5.137, 0.503, 20.547], [6.948, 7.746, 22.689], [6.167, 2.511, 18.439], [1.697, 0.744, 22.683], [9.476, 0.746, 22.496], [9.436, 2.496, 24.451], [6.623, 9.496, 24.502], [1.694, 4.248, 22.677], [2.812, 9.494, 22.966], [4.181, 9.497, 24.44], [1.91, 0.701, 19.914], [0.087, 9.208, 17.774], [0.231, 0.744, 24.077], [9.475, 4.248, 22.497], [5.473, 7.745, 24.075], [2.159, 4.987, 18.325], [0.232, 4.245, 24.078], [4.467, 3.775, 18.703], [0.229, 7.743, 24.081], [9.982, 4.138, 18.935], [1.378, 5.991, 24.501], [3.928, 0.912, 19.043], [1.378, 2.498, 24.494], [3.098, 5.771, 20.774], [1.164, 2.399, 18.967], [5.005, 4.44, 20.463], [2.814, 5.996, 22.969], [8.064, 9.496, 22.979], [4.181, 2.496, 24.439], [8.738, 4.388, 20.333], [6.622, 2.495, 24.498], [8.099, 9.333, 20.907], [9.453, 0.451, 18.278], [8.066, 2.495, 22.977], [10.239, 7.671, 20.476], [2.813, 2.497, 22.964], [2.54, 2.605, 20.909], [6.941, 4.194, 19.461], [9.476, 7.743, 22.496], [0.266, 9.961, 20.338], [2.264, 6.807, 17.325], [8.856, 0.504, 20.174], [4.223, 7.744, 22.487], [6.847, 0.784, 19.35], [6.112, 4.723, 12.434], [1.766, 8.632, 16.388], [0.901, 6.126, 15.965], [9.202, 4.757, 15.627], [2.892, 1.625, 15.454], [7.296, 1.528, 14.922], [0.92, 3.421, 16.3], [10.027, 2.07, 12.181], [3.719, 7.921, 18.327], [7.589, 2.616, 17.105], [5.034, 1.91, 16.722], [0.55, 8.299, 14.436], [0.715, 1.882, 14.011], [2.757, 2.918, 17.518], [9.746, 2.463, 17.333], [3.126, 7.531, 9.963], [3.726, 9.927, 16.888], [7.851, 6.832, 15.768], [3.709, 6.584, 15.916]]}, "structure_after_r2SCAN": {"cell_angstrom": [10.5, 10.5, 30.0], "elements": "O O O O Si Si O Si Si Si Si O O Si O O O O Si O O O Si O O O Si Si O Si Si Si Si O O O O Si O O O Si O Si O O O O Si O O O O O O Si Si O Si O O O O O Si O O O O Si O O Hf O O O O O O O O O O O O O O Hf O Hf O Hf O O Hf O O O O O Hf Hf O Hf O O O O O Hf O Hf Hf Hf O Hf O Hf O Hf O O O O O O Hf Hf Hf O Hf O O O Hf Hf Hf O O O O Hf Hf O O La O O O O La O O O O O Y Y Y Y O La La O", "tags": "11100110101111110100100100100100010101110111101110000011010011101010010111211112112221122211221212112121222222211222121212121112221211212112111211111111111111111111", "positions_angstrom": [[3.223, 5.218, 13.498], [0.995, 6.676, 13.188], [3.547, 4.046, 15.715], [1.158, 9.436, 7.575], [10.282, 9.322, 8.381], [7.549, 7.689, 12.64], [7.729, 0.901, 10.956], [3.871, 9.848, 6.889], [1.654, 5.28, 12.992], [7.702, 5.45, 6.841], [4.096, 0.117, 9.774], [5.56, 5.483, 14.686], [0.668, 6.67, 10.269], [-0.0, 4.775, 15.349], [6.262, 8.079, 13.702], [7.346, 2.74, 12.88], [6.388, 6.367, 6.641], [1.844, 8.555, 11.845], [8.786, 3.986, 9.234], [4.925, 8.612, 6.719], [10.292, 4.349, 9.608], [4.45, 1.598, 9.211], [5.206, 7.167, 7.402], [6.177, 10.497, 12.823], [5.641, 7.363, 8.967], [8.546, 9.056, 5.801], [5.372, 9.436, 13.796], [4.771, 2.083, 7.697], [7.656, 3.997, 6.106], [1.097, 5.131, 10.088], [1.164, 9.407, 5.963], [3.706, 4.853, 8.297], [9.131, 0.048, 6.204], [4.624, 5.143, 9.626], [3.899, 6.18, 7.362], [8.019, 3.484, 10.561], [9.299, 10.493, 7.834], [8.32, 2.28, 11.674], [4.909, 2.559, 13.951], [7.523, 6.116, 12.418], [9.624, 7.906, 7.921], [1.556, 8.002, 10.365], [3.831, 9.358, 13.311], [3.987, 2.519, 15.217], [5.504, 10.006, 10.288], [0.422, 7.996, 5.555], [3.108, 0.203, 11.077], [7.48, 8.732, 11.386], [4.556, 6.803, 10.083], [3.931, 3.467, 7.466], [6.352, 2.299, 7.565], [4.395, 0.877, 6.654], [0.125, 0.099, 5.498], [2.744, 9.601, 5.704], [9.281, 8.599, 16.084], [2.577, 9.87, 12.396], [9.46, 7.758, 6.285], [8.796, 8.035, 13.59], [7.792, 2.586, 6.912], [8.871, 6.288, 6.065], [4.983, 6.767, 11.586], [0.69, 4.264, 13.892], [1.674, 4.604, 11.514], [8.246, 1.367, 5.922], [6.755, 10.175, 11.302], [8.867, 2.793, 8.123], [1.453, 10.475, 13.389], [2.251, 5.004, 8.996], [7.91, 5.144, 8.446], [3.982, 5.461, 14.956], [3.472, 9.816, 8.477], [0.465, 9.154, 9.849], [1.008, 4.46, 19.854], [2.637, 9.745, 20.682], [0.915, 9.647, 24.329], [6.472, 7.424, 17.599], [7.802, 6.5, 20.636], [5.403, 10.045, 15.28], [5.137, 6.58, 20.11], [6.158, 6.149, 24.332], [9.334, 1.487, 15.238], [8.698, 8.256, 18.789], [1.23, 7.897, 22.512], [8.973, 9.652, 24.279], [8.969, 6.156, 24.286], [8.12, 2.576, 20.671], [1.291, 0.225, 17.855], [5.01, 0.899, 23.9], [3.76, 4.406, 22.319], [7.602, 6.153, 22.81], [5.134, 9.162, 19.955], [3.525, 7.867, 20.098], [3.76, 0.9, 22.314], [6.486, 4.401, 22.516], [6.678, 7.859, 19.441], [6.484, 0.901, 22.516], [0.696, 7.845, 18.758], [3.716, 6.159, 24.277], [5.092, 2.624, 20.567], [-0.174, 5.903, 20.593], [5.014, 4.401, 23.904], [4.687, 0.655, 20.384], [6.484, 7.901, 22.518], [5.802, 2.673, 18.309], [1.233, 0.899, 22.512], [9.012, 0.901, 22.326], [8.972, 2.651, 24.281], [6.159, 9.651, 24.332], [1.23, 4.403, 22.506], [2.348, 9.649, 22.796], [3.717, 9.652, 24.269], [1.456, 0.833, 19.736], [-0.32, 9.342, 17.621], [-0.233, 0.899, 23.907], [9.011, 4.403, 22.327], [5.01, 7.9, 23.904], [1.761, 5.102, 18.178], [-0.232, 4.4, 23.907], [4.087, 3.918, 18.541], [-0.235, 7.898, 23.91], [9.553, 4.321, 18.763], [0.914, 6.146, 24.33], [3.477, 1.065, 18.885], [0.915, 2.653, 24.323], [2.645, 5.927, 20.615], [0.713, 2.54, 18.822], [4.576, 4.599, 20.298], [2.35, 6.151, 22.798], [7.6, 9.651, 22.808], [3.717, 2.652, 24.268], [8.318, 4.557, 20.168], [6.158, 2.65, 24.328], [7.648, 9.485, 20.742], [9.032, 0.574, 18.131], [7.602, 2.65, 22.806], [9.818, 7.826, 20.319], [2.349, 2.652, 22.794], [2.108, 2.76, 20.742], [6.515, 4.382, 19.324], [9.012, 7.898, 22.326], [-0.165, 10.092, 20.188], [1.878, 6.921, 17.183], [8.399, 0.651, 19.999], [3.759, 7.899, 22.316], [6.411, 0.917, 19.2], [5.815, 4.696, 12.358], [1.419, 8.735, 16.252], [0.531, 6.232, 15.798], [8.911, 4.75, 15.51], [2.594, 1.687, 15.346], [7.007, 1.588, 14.862], [0.626, 3.514, 16.186], [9.819, 2.068, 12.16], [3.31, 8.058, 18.169], [7.256, 2.754, 17.026], [4.724, 1.978, 16.613], [0.285, 8.314, 14.295], [0.476, 1.903, 13.962], [2.403, 2.998, 17.423], [9.411, 2.601, 17.203], [3.073, 7.552, 9.847], [3.375, 10.029, 16.72], [7.573, 6.844, 15.695], [3.368, 6.639, 15.837]]}, "run_times": ["melt and quench of 2 cells with the learned potential PET-MAD, 64 runs (164 atoms): 2,555 to 6,030 s each on 4 vCPUs (AMD EPYC, Intel Xeon).", "r²SCAN relaxation, 128 runs (164 atoms): 91 to 1,056 s each on 16 vCPUs (AMD EPYC, Intel Xeon).", "HSE06 single point, 4 runs (164 atoms): 394 to 1,043 s each on 16 vCPUs (AMD EPYC, Intel Xeon)."]}